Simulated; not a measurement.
{"series": "addition to dangling bonds, as the crystal changes (reaction: C₂H₂(g) → C₂H₂*; face: (001)-2×1; cover of the other sites: H; site: the two atoms of one dimer)", "what_changes": "the crystal", "about": "These values are gathered from the members' own records, and the series may have further members that aren't given here. A pair of members is compared in the methods that have both. The methods disagree on it if two put it in opposite orders, each by more than any stated margin, and it's otherwise too close to tell if one is within that margin. Signs are counted likewise. A percentage is null where the mean size is within the margin. Agreement between methods doesn't show that they're right.", "quantities": [{"quantity": "the barrier from the lowest earlier minimum on the surface to the saddle, in eV"}, {"quantity": "the adsorption energy, in eV", "methods_and_checks": [{"for": ["3C-SiC, at the two atoms of one dimer (bare Si and bare Si)", "diamond, at the two atoms of one dimer (bare C and bare C)"], "about": "Plane-wave PAW DFT on slabs in the DFT code, with no zero-point terms. A learned potential proposed the structures, r²SCAN+rVV10 converged them, and any other method is a single point on those. This sort of step missed our check against measurements. Against the measured activation energy of acetylene's sticking on Si(001), with zero-point terms added and the lowest of our mechanisms, r²SCAN+rVV10 was 0.50 eV too low (311% of its size). On the same structures the error was 0.48 eV (302%) in HSE06-D3(BJ), 0.41 eV (255%) in rev-vdW-DF2, 0.01 eV (6%) in RPBE. An apparent activation energy of sticking is only a rough measure of the saddle's energy from the gas. RPBE has no dispersion term, so can put a state that dispersion binds, as it does a large adsorbed molecule, far too high. The methods' agreement is therefore also counted without it."}, {"for": ["Ge, at the two atoms of one dimer (bare Ge and bare Ge)", "Si, at the two atoms of one dimer (bare Si and bare Si)"], "about": "Plane-wave PAW DFT on slabs in the DFT code, with no zero-point terms. A learned potential proposed the structures, r²SCAN+rVV10 converged them, and any other method is a single point on those. This sort of step missed our check against measurements. Against the measured activation energy of acetylene's sticking on Si(001), with zero-point terms added and the lowest of our mechanisms, r²SCAN+rVV10 was 0.50 eV too low (311% of its size). On the same structures the error was 0.48 eV (302%) in HSE06-D3(BJ), 0.41 eV (255%) in rev-vdW-DF2, 0.01 eV (6%) in RPBE. An apparent activation energy of sticking is only a rough measure of the saddle's energy from the gas. RPBE has no dispersion term, so can put a state that dispersion binds, as it does a large adsorbed molecule, far too high. The methods' agreement is therefore also counted without it. A value “on a cluster” is a hybrid's on the slab, corrected to the named method on a cluster that is cut from it, and so isn't independent of that hybrid's."}], "members": [{"member": "3C-SiC, at the two atoms of one dimer (bare Si and bare Si)", "note": "The gas was only found bound by one of the step's own new bonds."}, {"member": "Ge, at the two atoms of one dimer (bare Ge and bare Ge)", "r²SCAN+rVV10": -0.49, "HSE06-D3(BJ)": -0.53, "rev-vdW-DF2": -0.41, "RPBE": -0.02, "ωB97M-V on a cluster": -0.55}, {"member": "Si, at the two atoms of one dimer (bare Si and bare Si)", "r²SCAN+rVV10": -0.51, "CCSD(T) on a cluster": -0.28, "HSE06-D3(BJ)": -0.54, "rev-vdW-DF2": -0.46, "RPBE": -0.04, "ωB97M-V on a cluster": -0.46}, {"member": "diamond, at the two atoms of one dimer (bare C and bare C)", "r²SCAN+rVV10": -0.23, "HSE06-D3(BJ)": -0.26, "rev-vdW-DF2": -0.22, "RPBE": 0.01, "ωB97M-V": -0.25}], "agreement": {"margin": 0.03, "all methods but RPBE and ωB97M-V on a cluster and CCSD(T) on a cluster": {"on_each_member's_sign": {"agree": 3, "disagree": 0}, "on_each_pair's_order": {"agree": 2, "disagree": 0, "too_close_to_tell": 1}}, "all methods": {"on_each_member's_sign": {"agree": 1, "disagree": 0, "too_close_to_tell": 2}, "on_each_pair's_order": {"agree": 1, "disagree": 1, "too_close_to_tell": 1}}, "HSE06-D3(BJ) against r²SCAN+rVV10": {"on_each_member's_sign": {"agree": 3, "disagree": 0}, "on_each_pair's_order": {"agree": 2, "disagree": 0, "too_close_to_tell": 1}, "mean_difference": -0.0333, "mean_absolute_difference_as_percent_of_the_mean_size": 8.1, "mean_absolute_difference_in_changes_between_members_as_percent_of_their_mean_size": 3.6}, "rev-vdW-DF2 against r²SCAN+rVV10": {"on_each_member's_sign": {"agree": 3, "disagree": 0}, "on_each_pair's_order": {"agree": 2, "disagree": 0, "too_close_to_tell": 1}, "mean_difference": 0.0467, "mean_absolute_difference_as_percent_of_the_mean_size": 11.4, "mean_absolute_difference_in_changes_between_members_as_percent_of_their_mean_size": 25.0}, "RPBE against r²SCAN+rVV10": {"on_each_member's_sign": {"agree": 1, "disagree": 0, "too_close_to_tell": 2}, "on_each_pair's_order": {"agree": 1, "disagree": 0, "too_close_to_tell": 2}, "mean_difference": 0.393, "mean_absolute_difference_as_percent_of_the_mean_size": 95.9, "mean_absolute_difference_in_changes_between_members_as_percent_of_their_mean_size": 82.1}, "ωB97M-V on a cluster against r²SCAN+rVV10": {"on_each_member's_sign": {"agree": 2, "disagree": 0}, "on_each_pair's_order": {"agree": 0, "disagree": 0, "too_close_to_tell": 1}, "mean_difference": -0.005, "mean_absolute_difference_as_percent_of_the_mean_size": 11.0, "mean_absolute_difference_in_changes_between_members_as_percent_of_their_mean_size": null}}}, {"quantity": "the reaction energy, in eV", "methods_and_checks": [{"for": ["3C-SiC, at the two atoms of one dimer (bare Si and bare Si)", "diamond, at the two atoms of one dimer (bare C and bare C)"], "about": "Plane-wave PAW DFT on slabs in the DFT code, with no zero-point terms. A learned potential proposed the structures, r²SCAN+rVV10 converged them, and any other method is a single point on those. This sort of step missed our check against measurements. Against the measured activation energy of acetylene's sticking on Si(001), with zero-point terms added and the lowest of our mechanisms, r²SCAN+rVV10 was 0.50 eV too low (311% of its size). On the same structures the error was 0.48 eV (302%) in HSE06-D3(BJ), 0.41 eV (255%) in rev-vdW-DF2, 0.01 eV (6%) in RPBE. An apparent activation energy of sticking is only a rough measure of the saddle's energy from the gas. RPBE has no dispersion term, so can put a state that dispersion binds, as it does a large adsorbed molecule, far too high. The methods' agreement is therefore also counted without it."}, {"for": ["Ge, at the two atoms of one dimer (bare Ge and bare Ge)", "Si, at the two atoms of one dimer (bare Si and bare Si)"], "about": "Plane-wave PAW DFT on slabs in the DFT code, with no zero-point terms. A learned potential proposed the structures, r²SCAN+rVV10 converged them, and any other method is a single point on those. This sort of step missed our check against measurements. Against the measured activation energy of acetylene's sticking on Si(001), with zero-point terms added and the lowest of our mechanisms, r²SCAN+rVV10 was 0.50 eV too low (311% of its size). On the same structures the error was 0.48 eV (302%) in HSE06-D3(BJ), 0.41 eV (255%) in rev-vdW-DF2, 0.01 eV (6%) in RPBE. An apparent activation energy of sticking is only a rough measure of the saddle's energy from the gas. RPBE has no dispersion term, so can put a state that dispersion binds, as it does a large adsorbed molecule, far too high. The methods' agreement is therefore also counted without it. A value “on a cluster” is a hybrid's on the slab, corrected to the named method on a cluster that is cut from it, and so isn't independent of that hybrid's."}], "members": [{"member": "3C-SiC, at the two atoms of one dimer (bare Si and bare Si)", "note": "Its own record lists a doubt. Its barrier counts from a state that already has one of the new bonds, so its saddle is only the later part's.", "r²SCAN+rVV10": -3.63, "HSE06-D3(BJ)": -3.87, "rev-vdW-DF2": -3.29, "RPBE": -2.79}, {"member": "Ge, at the two atoms of one dimer (bare Ge and bare Ge)", "r²SCAN+rVV10": -2.16, "HSE06-D3(BJ)": -2.21, "rev-vdW-DF2": -1.75, "RPBE": -1.36, "ωB97M-V on a cluster": -2.06}, {"member": "Si, at the two atoms of one dimer (bare Si and bare Si)", "r²SCAN+rVV10": -3.14, "CCSD(T) on a cluster": -2.94, "HSE06-D3(BJ)": -3.2, "rev-vdW-DF2": -2.88, "RPBE": -2.48, "ωB97M-V on a cluster": -3.08}, {"member": "diamond, at the two atoms of one dimer (bare C and bare C)", "r²SCAN+rVV10": -3.76, "HSE06-D3(BJ)": -3.99, "rev-vdW-DF2": -3.59, "RPBE": -2.89, "ωB97M-V": -3.81}], "agreement": {"margin": 0.03, "all methods but RPBE and ωB97M-V on a cluster and CCSD(T) on a cluster": {"on_each_member's_sign": {"agree": 4, "disagree": 0}, "on_each_pair's_order": {"agree": 6, "disagree": 0}}, "all methods": {"on_each_member's_sign": {"agree": 4, "disagree": 0}, "on_each_pair's_order": {"agree": 6, "disagree": 0}}, "HSE06-D3(BJ) against r²SCAN+rVV10": {"on_each_member's_sign": {"agree": 4, "disagree": 0}, "on_each_pair's_order": {"agree": 6, "disagree": 0}, "mean_difference": -0.145, "mean_absolute_difference_as_percent_of_the_mean_size": 4.6, "mean_absolute_difference_in_changes_between_members_as_percent_of_their_mean_size": 14.0}, "rev-vdW-DF2 against r²SCAN+rVV10": {"on_each_member's_sign": {"agree": 4, "disagree": 0}, "on_each_pair's_order": {"agree": 6, "disagree": 0}, "mean_difference": 0.295, "mean_absolute_difference_as_percent_of_the_mean_size": 9.3, "mean_absolute_difference_in_changes_between_members_as_percent_of_their_mean_size": 15.1}, "RPBE against r²SCAN+rVV10": {"on_each_member's_sign": {"agree": 4, "disagree": 0}, "on_each_pair's_order": {"agree": 6, "disagree": 0}, "mean_difference": 0.792, "mean_absolute_difference_as_percent_of_the_mean_size": 25.0, "mean_absolute_difference_in_changes_between_members_as_percent_of_their_mean_size": 12.7}, "ωB97M-V on a cluster against r²SCAN+rVV10": {"on_each_member's_sign": {"agree": 2, "disagree": 0}, "on_each_pair's_order": {"agree": 1, "disagree": 0}, "mean_difference": 0.08, "mean_absolute_difference_as_percent_of_the_mean_size": 3.0, "mean_absolute_difference_in_changes_between_members_as_percent_of_their_mean_size": 4.1}}}]}